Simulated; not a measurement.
{"property": "capture of carriers at a defect's level", "host": "Hf₀.₅Zr₀.₅O₂ in hafnia's polar orthorhombic form, with Hf and Zr in alternate (001) planes", "formula": "HfZrO4", "space_group": "Pc", "defect": "a vacancy of O next to an interstitial H", "symbol": "v_O–H_i", "level": "(+2/+1)", "lies_on": "site 2 of O's 4 kinds (2 Hf and 1 Zr at a mean 2.11 Å in the crystal)", "method": "Every value is calculated by DFT, and not measured, in our plane-wave PAW DFT code. Each is under its method's name: the screened hybrid HSE06; DD-r²SCAN, which is r²SCAN with a share of 1/ε∞ = 0.205 of unscreened exact exchange; the middle-range hybrid HISS; or plain r²SCAN, whose gap is too narrow. The cell has 144 sites, on r²SCAN's lattice, with one mean-value k-point and smooth cutoffs centred on 510 eV (HSE06 and HISS) and 540 eV (DD-r²SCAN and r²SCAN). Each charge's start came from a search of many sites, shapes and spins in r²SCAN and HSE06, on an earlier build. HSE06 relaxed those starts. To find two states that a downhill path joins, one charge's structure is then given the other charge and relaxed. Each method relaxed both states at those spins, and followed each along the line through the minima, with closed shells kept unpolarised. Lower electronic states were searched for at both minima's structures, and not at the other points. The points take a looser SCF tolerance than the default, which moved a test's energy by under 0.2 meV. Where the carrier leaves its orbital on the defect, the difference of the two curves is extended as a straight line. Levels have Kumagai and Oba's correction (Phys. Rev. B 89, 195205), and count from that method's own band edges. The ions beyond the cell are added, as a second vibration that a point charge displaces, to the relaxation energies, Huang–Rhys factors, light, barriers and cross-sections. Cross-sections follow Alkauskas, Yan and Van de Walle (Phys. Rev. B 90, 075202), on each method's anharmonic curves. All take HSE06's electron–phonon coupling with the bands within 26 meV of the edge, uncorrected for the cell's charge, and a point charge's Sommerfeld factor at HSE06's harmonic mean mass. That analysis is by our own code. There is no spin–orbit coupling, dispersion term, vibrational entropy or narrowing of the gap by vibrations.", "lab_check": {"result": "This kind missed most of the marks that were set before it was compared with measurements. Only its levels passed. The figures are HSE06's, mostly for Si, Ge and GaN, and no gate oxide or silicon nitride was checked.", "levels": "Passed in HSE06 and DD-r²SCAN, and missed in the other two. 55 of 57 were found, and missed by 0.13 eV on average (10% of the gap), and by up to 0.67. DD-r²SCAN's missed by 0.13, HISS's by 0.18 and r²SCAN's by 0.28. Differences within a host missed by 0.14 eV, which is 90% of their mean size, though those over 0.2 eV had the right sign in 93% of pairs. The only three in oxides (Ga₂O₃ and ZnO) were all about 0.4 eV too shallow (34 to 71% of their depth). HSE06's gaps of GaN and AlN are 8% too narrow, and the other hybrids' 5 to 16% too wide. Oxides' gaps may be further off.", "relaxation_energies": "Missed. 20 were too large by 0.17 eV on average (53% of the measured mean), as an offset and not a factor, and the other hybrids' were larger still. In GaN about 0.07 eV of that comes from how the measured ones are defined. Changes within a host were good to 28%, and those over 0.1 eV had the right sign in 96% of pairs. Ten phonon energies were 37% too low, largely as they leave out the ions beyond the cell.", "light": "Missed. All 16 energies were too low, by 0.45 eV on average (17%; DD-r²SCAN's missed by 12% and HISS's by 11%) and by up to 1.3 in ZnO, though changes over 0.2 eV within a host all had the right sign. Ten widths in GaN were within 11% on average, but their order was unreliable.", "cross_sections": "Missed badly. 30 of 44 got a value. The 16 that release under three times their relaxation energy were off by a median factor of 10, and by up to 10⁵. The other 14 were off by a median factor of about 6,000, and by up to 10¹⁰ or more, nearly all too low, as were all 7 at attractive centres.", "barriers": "Missed. The cross-sections' own had a value for only 11, which missed by 0.02 eV on average, or as much as their size. Of the 16 classical barriers on the curves, 8 were under 0.1 eV, and the rest were 0.12 to 2.3 eV. So a high barrier or a small cross-section here doesn't show that the real capture is slow."}, "known_error": "A random sample, of 69 levels of 25 defects, was repeated in HSE06 in a cell about twice as large, at one k-point. In gaps over 2 eV the levels moved by 0.3% of the gap on average, the relaxation energies by 1.5% of their mean and the barriers by 5% of theirs. In narrower gaps those were 1.3%, 7% and 27%, the last mostly in a few cases. Cross-sections typically moved under twofold, but at worst by over 10⁵ (in Ge). By the later, fuller set of those repeats, about one in nine distances between the minima, and one in seven Huang–Rhys factors, moved by 10% or more. Searching 26 crossings in all coordinates changed their barriers by about 20% of their mean, and lowered 5 by over 0.1 eV. In a small cell, VASP's HSE06 repeated 172 sums of the two relaxation energies to 0.3% of their mean in the wider gaps, and to 0.5% in the narrower. In one more it ended in another electronic state, and was 55% higher. A barrier that rests on an extended curve is rough. Searching 61 defects again, with three times the random moves, found a lower state at 7 of their 183 stable charges (4%).", "definitions": "Q is the mass-weighted distance along the straight line from the higher charge's minimum (x = 0) to the lower's (x = 1). A charge's relaxation energy is its energy at the other's structure above its own minimum. Its phonon energy is from the cell's curvature along Q about that minimum, and its Huang–Rhys factor counts the phonons in its relaxation. A barrier on the curves is the least classical energy at which the two states meet, with the carrier at its band's edge. Tunnelling or a crossing off the line can make a real activation energy far lower, and a repulsive centre's field adds to it. Marcus's is (released − λ)²/4λ, for the mean relaxation energy λ, where the two are within twofold. A capture is inverted if it releases more than the final charge's relaxation energy. Light's energies are vertical ones, between the level and that band's edge. They're given where they lie in the gap and both charges keep the carrier on the defect, and don't show that it glows. A width is at half height, for a Gaussian. It takes one vibration along the line for all those in the cell, and so is narrower than they would give wherever soft and stiff ones both take part. A cross-section is for direct capture by many phonons alone, into one final structure, and is the coefficient over √(3kT/m), with the density-of-states mass. It leaves out capture through excited or hydrogen-like states, other vibrations, Auger capture and light, so a real one can be far larger. The carrier is taken to be in its band, though many oxides trap holes by themselves. A host's atom between the sites, with an empty site beside it, has sometimes just swung aside by about 1 Å, with its bonds whole. A small v is a vacancy.", "notes_with_values_in_HSE06_unless_they_name_another_method": ["In this host HSE06 traps a hole with no defect, about 0.35 eV from its band's edge. So a defect binds one only by as much as its level is deeper than that.", "Some of these results are doubtful; see the notes after them."], "band_gap_eV": {"HSE06": 5.62, "DD-r²SCAN": 6.33, "HISS": 6.49, "r²SCAN": 4.47}, "level_above_valence_band_eV": {"HSE06": 4.09, "DD-r²SCAN": 4.52, "HISS": 4.75, "r²SCAN": 3.32}, "distance_between_the_minima_u½Å": {"HSE06": 2.92, "DD-r²SCAN": 2.89, "HISS": 2.96, "r²SCAN": 2.74}, "longest_move_of_an_atom_Å": {"HSE06": 0.13, "DD-r²SCAN": 0.13, "HISS": 0.13, "r²SCAN": 0.13}, "part_of_each_relaxation_energy_from_ions_beyond_the_cell_eV": 0.29, "states": [{"charge": 2, "net_spin_μB": 1, "structure_in_HSE06": "One H lies between the sites, with 1 O at 0.97 Å. A 3-fold site of O is empty, 2.92 Å from the H.", "relaxation_energy_eV": {"HSE06": 0.96, "DD-r²SCAN": 0.98, "HISS": 1.04, "r²SCAN": 0.87}, "phonon_energy_meV": {"HSE06": 26, "DD-r²SCAN": 26, "HISS": 27, "r²SCAN": 25}, "Huang_Rhys_factor": {"HSE06": 30.0, "DD-r²SCAN": 30.0, "HISS": 31.0, "r²SCAN": 26.0}}, {"charge": 1, "net_spin_μB": 0, "structure_in_HSE06": "One H lies between the sites, with 1 O at 0.97 Å. A 3-fold site of O is empty, 3.00 Å from the H.", "relaxation_energy_eV": {"HSE06": 0.87, "DD-r²SCAN": 0.89, "HISS": 0.95, "r²SCAN": 0.77}, "phonon_energy_meV": {"HSE06": 25, "DD-r²SCAN": 25, "HISS": 26, "r²SCAN": 24}, "Huang_Rhys_factor": {"HSE06": 27.0, "DD-r²SCAN": 27.0, "HISS": 29.0, "r²SCAN": 23.0}}], "electron_capture": {"reaction": "v_O–H_i(+2) + e⁻ → v_O–H_i(+1)", "centre": "attractive", "energy_released_eV": {"HSE06": 1.53, "DD-r²SCAN": 1.81, "HISS": 1.75, "r²SCAN": 1.15}, "barrier_rests_on_an_extended_curve_in": "DD-r²SCAN", "barrier_on_the_curves_eV": {"r²SCAN": 0.06}, "Marcus's_barrier_eV": {"HSE06": 0.1, "DD-r²SCAN": 0.21, "HISS": 0.14, "r²SCAN": 0.03}, "emitted_light_eV": {"HSE06": 0.66, "DD-r²SCAN": 0.92, "HISS": 0.8, "r²SCAN": 0.38}, "its_width_at_0_K_eV": {"HSE06": 0.44, "DD-r²SCAN": 0.45, "HISS": 0.46}, "absorbed_light_that_frees_the_carrier_eV": {"HSE06": 2.49, "DD-r²SCAN": 2.79, "HISS": 2.78, "r²SCAN": 2.02}, "doubts_on_the_cross_section": "An attractive centre often captures much faster through its hydrogen-like states. A value over 2.4e-14 cm² passes what s-wave scattering allows at 300 K, so it only shows that the capture is very fast.", "direct_multiphonon_cross_section_at_300_K_cm²": {"HSE06": 8.9e-15, "DD-r²SCAN": 4.6e-16, "HISS": 2.8e-15, "r²SCAN": 7.4e-14}, "its_range_among_the_hybrids_in_decades": 1.3, "in_HSE06": {"coupling_eV_per_u½Å": 0.025, "coupling_taken_at": "v_O–H_i(+1)", "Sommerfeld_factor_at_300_K": 18.0, "coefficient_at_300_K_cm³_per_s": 7.7e-08, "cross_section_cm²": {"150 K": 8.5e-15, "450 K": 1.1e-14}, "its_activation_energy_near_300_K_eV": 0.01}}, "hole_capture": {"reaction": "v_O–H_i(+1) + h⁺ → v_O–H_i(+2)", "centre": "repulsive", "energy_released_eV": {"HSE06": 4.09, "DD-r²SCAN": 4.52, "HISS": 4.75, "r²SCAN": 3.32}, "barrier_on_the_curves_eV": {"HSE06": "over 2.5", "DD-r²SCAN": "over 2.5", "HISS": "over 2.5"}, "Marcus's_barrier_eV": {"HSE06": "over 2.5", "DD-r²SCAN": "over 2.5", "HISS": "over 2.5", "r²SCAN": 1.91}, "emitted_light_eV": {"HSE06": 3.13, "DD-r²SCAN": 3.54, "HISS": 3.71, "r²SCAN": 2.45}, "its_width_at_0_K_eV": {"HSE06": 0.48, "DD-r²SCAN": 0.48, "HISS": 0.5, "r²SCAN": 0.47}, "absorbed_light_that_frees_the_carrier_eV": {"HSE06": 4.96, "DD-r²SCAN": 5.41, "HISS": 5.7, "r²SCAN": 4.09}, "doubts_on_the_cross_section": "In HSE06 the capture releases over three times its relaxation energy, where one vibration gives far too little, and other routes usually take over. The coupling along the line is very weak, as it is where symmetry forbids it, so other vibrations, or a band just past the edge, may carry the capture.", "direct_multiphonon_cross_section_at_300_K_cm²": {"HSE06": "under 1e-24", "DD-r²SCAN": "under 1e-24", "HISS": "under 1e-24", "r²SCAN": "under 1e-24"}, "in_HSE06": {"coupling_eV_per_u½Å": 0.0026, "coupling_taken_at": "v_O–H_i(+2)", "Sommerfeld_factor_at_300_K": 0.016}}, "agreement_between_methods": {"the_level_lies": {"in the gap's upper half": "HSE06, DD-r²SCAN, HISS and r²SCAN"}, "the_lower_barrier_on_the_curves_is": {"the electron's": "HSE06, DD-r²SCAN, HISS and r²SCAN"}, "the_electron's_capture_is": {"inverted": "HSE06, DD-r²SCAN, HISS and r²SCAN"}, "the_hole's_capture_is": {"inverted": "HSE06, DD-r²SCAN, HISS and r²SCAN"}, "range_of_λ_among_the_hybrids_as_percent_of_its_mean": 8}, "atoms_in_HSE06": {"orbital_that_takes_the_carrier": "By Löwdin's projections at x = 0.5 and one k-point, which can make like atoms differ, it has 26% on Hf1 (mostly d), 25% on Zr1 (mostly d) and 19% on Hf2 (mostly d), and 3% on the half of the atoms that is furthest from the defect.", "bonds_and_near_distances_that_change_most_Å_from_+2_to_+1": ["Hf2–Hf1 3.956 → 3.737", "Zr1–Hf1 3.919 → 3.701", "Zr1–Hf2 3.681 → 3.497", "O9–Hf1 2.125 → 2.249", "Zr1–O11 2.139 → 2.246", "Hf2–O10 2.038 → 2.112", "O4–Hf4 2.395 → 2.337", "O7–Zr1 2.104 → 2.160", "O6–Hf2 2.233 → 2.287"], "shortest_distances_between_a_vacancy's_neighbours_Å": ["Zr–Hf 3.68 → 3.50 (3.43 in the perfect crystal)", "Zr–Hf 3.92 → 3.70 (3.72 in the perfect crystal)", "Hf–Hf 3.96 → 3.74 (3.77 in the perfect crystal)"], "columns": "atom | place at x = 0, in Å from the defect's middle | move to x = 1, in Å | moments at x = 0 and 1, in μB | Bader charges likewise", "nearest_atoms": ["H1 | -0.97 -0.31 -1.04 | -0.06 0.00 -0.05 | 0.00 0.00 | 0.58 0.58", "O1 | -0.28 0.25 -1.41 | -0.04 -0.01 -0.02 | 0.01 0.00 | -1.33 -1.34", "O2 | -2.08 -1.66 -2.02 | -0.01 0.00 -0.02 | 0.00 0.00 | -1.39 -1.39", "Hf1 | 1.91 2.09 1.80 | -0.06 -0.11 -0.04 | 0.26 0.00 | 2.43 2.22", "Hf2 | -0.86 -0.73 1.84 | 0.09 0.05 -0.03 | 0.17 0.00 | 2.65 2.48", "Zr1 | 1.66 -0.79 -0.85 | -0.04 0.05 0.10 | 0.22 0.00 | 2.59 2.41", "O3 | -2.82 1.00 -1.49 | -0.01 0.00 0.01 | 0.00 0.00 | -1.37 -1.37", "O4 | 0.27 -1.86 0.47 | 0.00 -0.10 0.01 | 0.03 0.00 | -1.43 -1.42", "Hf3 | -0.77 -0.77 -3.43 | 0.01 0.00 0.00 | 0.00 0.00 | 2.77 2.77", "Zr2 | -1.13 2.14 -0.75 | 0.01 -0.01 0.02 | 0.02 0.00 | 2.74 2.73", "O5 | -1.58 0.97 1.01 | -0.03 0.02 0.02 | 0.02 0.00 | -1.40 -1.40", "O6 | -2.38 -1.69 0.51 | 0.02 0.01 -0.02 | 0.00 0.00 | -1.39 -1.39", "O7 | 0.52 -2.04 -2.09 | -0.01 0.02 0.01 | 0.00 0.00 | -1.38 -1.39", "O8 | 3.48 0.92 0.98 | 0.04 0.00 0.00 | 0.03 0.00 | -1.40 -1.40", "Hf4 | 1.87 -3.06 1.78 | 0.00 0.00 0.00 | 0.01 0.00 | 2.79 2.78", "O9 | 3.13 3.34 3.01 | -0.01 0.00 0.01 | 0.01 0.00 | -1.37 -1.38", "O10 | -2.16 -1.73 3.05 | 0.01 0.02 -0.01 | 0.01 0.00 | -1.37 -1.38", "O11 | 3.16 -1.72 -2.06 | 0.01 0.00 0.01 | 0.01 0.00 | -1.38 -1.38"]}, "curves_in_HSE06": {"columns": "x | Q in u½Å | the cell's energy in eV above its own minimum, of v_O–H_i(+2) | of v_O–H_i(+1). Brackets mark a point that the curve leaves out, as one charge's electrons are changing their state there or before it, and a dash one that wasn't obtained.", "points": ["-2.01 | -5.87 | 2.376 | –", "-1.44 | -4.21 | 1.383 | (2.764)", "-0.94 | -2.75 | 0.599 | (1.958)", "-0.46 | -1.33 | 0.140 | 1.185", "0.00 | 0.00 | 0.000 | 0.585", "0.25 | 0.73 | 0.042 | 0.335", "0.50 | 1.46 | 0.169 | 0.151", "0.75 | 2.19 | 0.379 | 0.038", "1.00 | 2.92 | 0.673 | 0.000", "1.48 | 4.32 | 1.471 | 0.146", "1.97 | 5.74 | 2.597 | 0.609", "2.45 | 7.16 | 4.046 | 1.408", "2.95 | 8.63 | 5.879 | 2.610"]}, "host_crystal": {"primitive_cell_Å": ["0.0000 5.0511 0.0000", "-0.0077 0.0000 5.0781", "5.2654 0.0000 -0.0080"], "supercell_matrix": [[-2, 1, -1], [1, -2, -1], [-1, -2, 1]], "nearest_image_Å": 12.5, "means_over_directions_in_r²SCAN": {"optical_permittivity": 4.88, "static_permittivity": 23.6, "mean_longitudinal_optical_phonon_meV": 83}, "masses_of_one_band_and_valley_in_HSE06": {"electron": {"density_of_states": 1.8, "harmonic_mean": 1.8}, "hole": {"density_of_states": 2.5, "harmonic_mean": 1.7}}}, "notes_on_the_results": {"notes_with_values_in_HSE06_unless_they_name_another_method": ["v_O–H_i(+2) is never the lowest charge (a negative U), by at least 1.28 eV: +3 and +1 are equal at 2.47 eV from the valence band's edge, though their lowest states and its own aren't all on one kind of site.", "This v_O–H_i(+1) lies 2.90 eV above the lowest that was found at that charge, and so is metastable. The level between the two charges' lowest states is at 1.19 eV from the valence band's edge.", "In the search for starts this pair at +2 lay above its separated parts at every Fermi level, so there it isn't bound, and would last only while they can't move."]}, "run_times": ["HSE06 relaxation and search for lower electronic states in our DFT code, 4 runs (144 atoms): 27 to 51 s each on one H100.", "HSE06 in our DFT code: both charges' relaxations, the points of both curves, and the searches for lower electronic states (144 atoms): 214 s on one H100.", "HSE06 relaxation of the perfect supercell, and band edges in the primitive cell, in our DFT code (144 atoms): 24 s on one H200.", "HSE06 electron–phonon couplings with the band edges in our DFT code (144 atoms): 134 s on one H100.", "DD-r²SCAN in our DFT code: both charges' relaxations, the points of both curves, and the searches for lower electronic states (144 atoms): 329 s on one H100.", "DD-r²SCAN relaxation of the perfect supercell, and band edges in the primitive cell, in our DFT code (144 atoms): 24 s on one H200.", "HISS in our DFT code: both charges' relaxations, the points of both curves, and the searches for lower electronic states (144 atoms): 258 s on one H100.", "HISS relaxation of the perfect supercell, and band edges in the primitive cell, in our DFT code (144 atoms): 34 s on one H200.", "r²SCAN in our DFT code: both charges' relaxations, the points of both curves, and the searches for lower electronic states (144 atoms): 1,174 s on 32 vCPUs (AMD EPYC 9755).", "r²SCAN relaxation of the perfect supercell, and band edges in the primitive cell, in our DFT code (144 atoms): 17 s on 32 vCPUs (AMD EPYC)."]}